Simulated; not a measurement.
{"material": "amorphous Sn₄₇Ga₄₅Zn₈ oxide", "nominal_atomic_percent": {"Ga": 16.7, "O": 62.89, "Sn": 17.44, "Zn": 2.97}, "how_its_cells_were_made": "The learned potential PET-MAD-S 1.6 cooled 6 melts of about 98 atoms (starting temperature 3200 to 3800 K) at 71 to 220 K/ps, with its pressure corrected to DFT's, to 45% of their starting temperature, and then to 300 K in a few ps. VASP, in r²SCAN+rVV10 without spin, then relaxed each glass's atoms and volume at 0 K. Springs kept the hot anions from pairing. So fast a quench leaves more disorder than a real glass has, and the composition may really crystallise or unmix.", "cell": "Number 4 of 6. One cell's values scatter about the glass's.", "atoms_in_the_cell": {"Ga": 16, "O": 61, "Sn": 17, "Zn": 3}, "structure": {"method": "A learned potential's quench, last relaxed in r²SCAN+rVV10 by our DFT code.", "cubic_cell_side_angstrom": 10.507, "positions_angstrom": {"Ga": [[0.8, 4.92, 6.87], [10.42, 1.48, 1.86], [6.32, 2.83, 9.09], [3.64, 6.78, 7.15], [3.63, 4.8, 4.14], [5.05, 9.96, 3.98], [3.78, 3.66, 0.69], [8.98, 0.6, 9.35], [8.49, 2.92, 5.93], [0.28, 7.45, 2.9], [3.23, 3.15, 8.3], [1.17, 10.04, 4.16], [5.51, 5.86, 9.76], [9.98, 0.51, 6.45], [4.38, 0.64, 9.58], [1.31, 0.6, 9.44]], "O": [[5.2, 8.1, 3.84], [3.81, 3.53, 2.48], [8.68, 4.07, 4.43], [3.11, 9.74, 3.52], [7.68, 7.01, 8.35], [1.06, 8.19, 4.35], [7.0, 6.11, 5.84], [2.02, 3.49, 7.02], [1.7, 0.48, 5.75], [1.16, 4.59, 4.96], [4.84, 2.4, 10.3], [8.29, 7.86, 4.53], [8.13, 9.42, 9.65], [7.66, 3.95, 7.34], [5.66, 4.62, 4.15], [3.67, 2.99, 4.9], [9.31, 8.35, 2.14], [10.39, 0.98, 8.23], [4.93, 3.87, 7.99], [4.99, 6.9, 8.35], [4.08, 5.5, 5.93], [1.28, 4.88, 1.57], [5.2, 0.86, 2.73], [0.63, 2.01, 0.16], [10.31, 7.21, 9.41], [5.78, 1.32, 8.17], [0.96, 2.38, 3.36], [3.93, 8.08, 1.21], [10.4, 4.28, 8.46], [6.83, 4.54, 9.77], [1.88, 6.33, 7.59], [8.26, 1.2, 6.83], [0.92, 10.46, 2.36], [6.89, 9.37, 2.12], [6.75, 9.16, 7.13], [9.6, 3.26, 1.75], [6.42, 2.54, 5.44], [2.93, 6.21, 3.31], [6.87, 10.38, 4.6], [2.94, 1.28, 8.31], [1.67, 9.41, 8.24], [8.69, 0.68, 2.13], [3.21, 8.27, 6.18], [4.56, 0.22, 5.69], [4.42, 9.56, 8.5], [1.26, 7.84, 1.33], [6.72, 2.82, 1.98], [9.74, 6.0, 3.19], [5.73, 10.27, 0.01], [7.77, 1.81, 10.07], [2.79, 0.22, 0.1], [6.35, 7.37, 0.04], [9.86, 10.44, 4.62], [10.39, 10.23, 10.43], [2.46, 3.79, 9.86], [9.66, 9.05, 6.93], [10.27, 2.37, 5.89], [6.98, 6.08, 2.24], [9.2, 5.14, 0.08], [4.29, 5.43, 0.51], [9.82, 6.3, 6.84]], "Sn": [[0.56, 7.85, 7.69], [7.81, 5.87, 4.0], [6.41, 0.6, 6.43], [0.43, 4.0, 10.49], [5.81, 4.46, 6.24], [9.64, 8.47, 0.21], [8.66, 5.32, 8.65], [6.82, 0.88, 1.28], [0.08, 4.21, 3.23], [2.54, 9.47, 1.58], [5.36, 2.7, 3.51], [6.21, 8.73, 9.06], [1.71, 2.54, 5.26], [5.77, 7.71, 1.95], [3.16, 10.09, 7.01], [8.11, 7.75, 6.53], [8.39, 9.65, 3.48]], "Zn": [[7.82, 4.2, 1.15], [3.18, 7.79, 4.3], [2.72, 6.33, 1.36]]}}, "density": {"method": "The volume that VASP's r²SCAN+rVV10 gave after the learned potential's quench.", "known_error": "It was 4% from the measured density (root mean square) in 45 oxide glasses and dense films.", "g_per_cm3": 6.16}, "thermal_conductivity": {"method": "Calculated by the harmonic theory of Allen and Feldman, in r²SCAN+rVV10 without spin, by our plane-wave PAW DFT code. That relaxed the cell's atoms again at its volume, to 0.003 eV/Å, and found its force constants by perturbation theory, at 500 eV and Γ. They were interpolated to 4×4×4 wavevectors, with the long-ranged forces of the Born charges. A mode's diffusivity sums its couplings to the others by the heat flux, and we gave that sum's delta function a Gaussian's standard deviation of 1.1 meV, which is four spacings of the lower half of the modes. The modes have Bose–Einstein statistics, and the structure is frozen at every temperature. Anharmonicity, the long free paths of sound waves, any electrons' heat and a film's interfaces are left out.", "known_error": "It usually reads low, and it failed its check on films. For about 55 bulk oxide glasses at room temperature, it gave a median 0.8 of the measured value, and 0.65 to 1.1 for eight in ten. About a quarter of those were measured as diffusivities, which we multiplied by our own heat capacities. For 19 oxide and nitride films the median was 0.8 too, but that range was 0.5 to 1.6, and it predicted the changes between one laboratory's films no better than assuming none. In–Zn and In–Ga–Zn oxides read 0.45 to 0.75, and no oxide of Hf or Zr could be checked. Other temperatures are nearly unchecked, and the cold values can be much lower still, as Si₃N₄'s was at 100 K.", "at_300_k_w_per_m_k": 0.892, "along_x_y_and_z_at_300_k_w_per_m_k": [0.953, 0.871, 0.851], "by_temperature_w_per_m_k": {"100 K": 0.47, "150 K": 0.637, "200 K": 0.753, "250 K": 0.834, "300 K": 0.892, "400 K": 0.963, "500 K": 1.0, "600 K": 1.03}}, "dielectric_response": {"method": "Perturbation theory in r²SCAN+rVV10 by our DFT code, on a shifted 2×2×2 mesh, with the ions' part from the harmonic modes at Γ. One soft mode can dominate that part in a cell.", "known_error": "These weren't themselves checked against measurements. In 356 oxide cells both constants were a median 2% above those of a method in VASP, whose static constant erred by about 25% against measured oxides. That one was 1.6 to 1.8 times too high for five of nine films with much La or Zr, and only 0.4 to 0.6 of the four highest measured constants, those of Nb₂O₅, SrTa₂O₆, LaLuO₃ and a bismuth borate.", "electronic_dielectric_constant": 4.08, "static_dielectric_constant": 14.7, "mean_born_charges_e": {"Ga": 3.11, "O": -2.06, "Sn": 4.07, "Zn": 2.26}}, "notes_on_the_results": {"remarks": ["1 of the 6 melts showed Bragg peaks at first, and ended amorphous only when cooled again, faster."]}, "run_times": ["r²SCAN+rVV10 relaxation, perturbation theory with a field and Allen–Feldman sums in our DFT code (97 atoms): 547 s on 16 vCPUs (AMD EPYC)."]}